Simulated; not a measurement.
{"compound": "Zn(C14H28N3OS)2", "formula": "C28H56N6O2S2Zn", "g_per_mol": 638.3, "ligands_with_charges_guessed_from_their_bond_lengths": {"C14H28N3OS": "CC(C)N(C(=O)N=C([S-])N(C(C)C)C(C)C)C(C)C, bound by 1 O and 1 S"}, "crystal": "The start is a measured structure (Ramasamy et al., 2011, doi:10.1021/cm1030393; COD 4000727). As it's used here, it's in P2_1 and is made of molecules, with 2 C28H56N6O2S2Zn in a primitive cell.", "method": "Plane-wave PAW DFT in VASP 6.6.1, at 520 eV, without spin–orbit coupling. rev-vdW-DF2 relaxed the crystal, with its cell and in its starting symmetry unless a mode at Γ proved clearly unstable, and the free molecule. r²SCAN-D4, r²SCAN+rVV10 and, in all but the dearest crystals, PBE0-D4 are single points on those structures. The compound is taken to stay this crystal and to evaporate whole: melting, other crystal forms, the loss of a ligand and decomposition weren't calculated, so a value doesn't show that it can be sublimed. Each molecule is in a cube that keeps it over 9 Å from its images, with a dipole correction. The crystal's k-mesh is 2×2×2 for its energies, in a primitive cell of 11.6×11.7×13.2 Å, and repeats over at least 10.5 Å for its relaxation. PBE0's exact exchange is cut off at 7 Å in both phases. No larger or smaller molecule was tried in the vapour. Every method shares rev-vdW-DF2's harmonic vibrations. The crystal has no thermal expansion or disorder, which overstates the entropy of sublimation and the pressure. The gas is ideal, with one conformer and any mirror image. Above its melting point the real pressure is the liquid's, which is lower. The vibrations come from finite differences, of 0.007 Å in the gas and 0.015 Å in the crystal, in a cell of 190 atoms at one k-point, with Phonopy and no dipole–dipole correction. Imaginary modes count as real, and none as under 8 cm⁻¹. By our own approximation, each group that can turn has a weak further spring, so that its entropy tends to a free rotor's and doesn't grow without limit.", "known_errors": ["In a check against measurements, rev-vdW-DF2 met our marks for enthalpies and temperatures, but missed our mark for changes between like compounds. They're mostly halides, carbonyls, cyclopentadienyls and β-diketonates, with no amide or alkoxide. Some vibrations, single points and gases' shapes were redone after its first scores.", "On 69 measured crystals the enthalpy's mean error was 13% in rev-vdW-DF2, 13% in r²SCAN-D4, 19% in r²SCAN+rVV10 and 11% in PBE0-D4, with biases of +8%, +3%, +17% and +3%. Part of that is the measurements', as two of one compound differ by 13% on average, in the 39 that have several. In rev-vdW-DF2 the change between 92 like pairs was off by 14 kJ/mol (81% of its mean size), with the right sign in 40 of the 53 changes of 10 kJ/mol or more.", "On 29, the kelvins at which a measured pressure is reached were off by 8%, 12%, 8% and 12%, in that order of methods, and the pressures by a mean 1.0, 1.6, 1.0 and 1.7 powers of ten. For the 16 metal-organics, hypothetical packings included, log10 of the calculated pressure over the measured one averaged +1.2, +1.9, +0.1 and +2.4, and 9 M(acac)3's entropies of sublimation were 12 to 20% too high, which r²SCAN+rVV10's high enthalpies offset.", "Hypothetical packings were off by 24% in 25 enthalpies and 15% in 6 temperatures, in rev-vdW-DF2. The worst temperature, ZrBr4's, was off by -44%.", "A second DFT program, our DFT code, repeated 44 early crystals' static energies on the same structures. It differed by a mean 1.5% in r²SCAN+rVV10, but was always lower in rev-vdW-DF2: by 4 to 7% for compounds with carbon, and by up to 18% for halides.", "In small crystals, 680 eV (six tested) or finer grids (five) moved the static energies by 0.6% at most. Another 3 Å on the least vacuum and the mesh's least repeat (eleven) moved them by up to 0.3%, or 2% in SbI3. A larger cell for the vibrations moved six crystals' entropies by up to 1.6%, and their lowest optical modes by up to 7%, but in 39 whose first cell had forces of over 0.04 eV/Å it moved the entropy by up to 6%, and in 17 of those a low mode by 10 to 58%. ", "For a random 30 early molecules of over 35 atoms, a longer search of the gas's shapes, from another seed, gained at most 0.6 kJ/mol (0.3% of the static energy). "], "spin": {"net_unpaired_electrons": "0", "about": "No other spin of the crystal's own molecule was calculated."}, "sublimation": [{"change": "Zn(C14H28N3OS)2, crystal → Zn(C14H28N3OS)2, gas", "static_energy_kJ_per_mol": {"rev-vdW-DF2": 184.3, "r²SCAN-D4": 159.0, "r²SCAN+rVV10": 187.6, "PBE0-D4": 150.6, "range": "37.0 kJ/mol, 22% of their mean size"}, "enthalpy_at_298_K_kJ_per_mol": {"rev-vdW-DF2": 181.5, "r²SCAN-D4": 156.2, "r²SCAN+rVV10": 184.8, "PBE0-D4": 147.7, "range": "37.1 kJ/mol, 22% of their mean size"}, "entropy_at_298_K_and_1_bar_J_per_mol_K": 293, "zero_point_change_kJ_per_mol": -3.2}], "vapour_pressure_over_the_crystal": {"°C": [25, 200, 250, 300], "log10_Pa": {"r²SCAN-D4": [-7.0, 3.0, 4.6, 5.9], "r²SCAN+rVV10": [-12.1, 1.8, 3.3], "PBE0-D4": [-5.6, 3.9, 5.5, 6.7]}, "K_at_which_it_is_133_Pa_(1_Torr)": {"rev-vdW-DF2": 524, "r²SCAN-D4": 450, "r²SCAN+rVV10": 534, "PBE0-D4": 425, "range": "109 K, 23% of their mean size"}}, "parts_of_the_first_static_energy_kJ_per_mol": {"parting_the_rigid_molecules_in_rev-vdW-DF2": 196.1, "their_relaxing_in_the_gas_in_rev-vdW-DF2": -11.8, "the_D4_term_of_r²SCAN-D4": 115.4, "the_D4_term_of_PBE0-D4": 181.8}, "in_rev-vdW-DF2": {"mean_bonds_Å": {"measured": {"Zn–O": 1.971, "Zn–S": 2.27}, "relaxed_crystal": {"Zn–O": 1.994, "Zn–S": 2.269}, "gas": {"Zn–O": 2.002, "Zn–S": 2.274}}, "crystal": {"density_g_per_cm3": 1.225, "short_contacts_between_molecules_Å": {"C···H": 2.54, "H···H": 2.19, "S···H": 2.92, "Zn···C": 4.13}, "lowest_optical_modes_at_Γ_cm-1": "23 26 29 30 32 35 37 38 40 42 46 47", "space_group": "P2_1", "hall_symbol": "P 2yb", "cell_Å_and_degrees": [11.571, 13.199, 11.706, 90.0, 104.593, 90.0], "fractional_sites": "Zn 0.7713 0.0035 0.2146; S 0.6703 0.8614 0.1394; S 0.9618 0.0191 0.3258; O 0.6479 0.0550 0.2914; O 0.7784 0.1092 0.0940; N 0.4849 0.9884 0.1495; N 0.9360 0.2024 0.2118; N 0.4691 0.0401 0.3346; N 0.9009 0.1982 0.0071; N 0.4807 0.9221 0.9664; N 0.9943 0.2096 0.4149; C 0.5389 0.0253 0.2577; C 0.8714 0.1656 0.1068; C 0.5364 0.9321 0.0829; C 0.9601 0.1542 0.3138; C 0.3016 0.9376 0.3729; C 0.2702 0.1206 0.3020; C 0.5647 0.1869 0.4618; C 0.6191 0.0051 0.5249; C 0.9922 0.3482 0.9325; C 0.1096 0.1865 0.9891; C 0.8442 0.0465 0.8754; C 0.7052 0.1993 0.8534; C 0.4438 0.7636 0.8481; C 0.5500 0.9119 0.7818; C 0.3812 0.0911 0.9159; C 0.2607 0.9387 0.9528; C 0.0823 0.3710 0.3573; C 0.8644 0.3639 0.3651; C 0.9347 0.1826 0.6021; C 0.1540 0.1930 0.6022; C 0.3392 0.0219 0.2999; C 0.5220 0.0766 0.4560; C 0.0123 0.2555 0.0137; C 0.8344 0.1614 0.8893; C 0.5260 0.8543 0.8869; C 0.3678 0.9760 0.9103; C 0.9906 0.3222 0.4144; C 0.0284 0.1622 0.5331; H 0.3515 0.8676 0.3669; H 0.2054 0.9225 0.3393; H 0.3169 0.9582 0.4670; H 0.2870 0.1525 0.3918; H 0.1736 0.1065 0.2709; H 0.2955 0.1779 0.2441; H 0.6404 0.1953 0.4218; H 0.5930 0.2109 0.5549; H 0.4925 0.2379 0.4160; H 0.5857 0.9266 0.5203; H 0.6450 0.0280 0.6183; H 0.6984 0.0068 0.4896; H 0.9651 0.3276 0.8382; H 0.0765 0.3905 0.9454; H 0.9241 0.3992 0.9512; H 0.1247 0.1204 0.0485; H 0.1940 0.2288 0.0013; H 0.0855 0.1588 0.8971; H 0.9383 0.0222 0.9005; H 0.8067 0.0252 0.7824; H 0.7956 0.0054 0.9304; H 0.6529 0.1678 0.9115; H 0.6634 0.1756 0.7620; H 0.7012 0.2826 0.8570; H 0.4273 0.7222 0.9240; H 0.4856 0.7112 0.7976; H 0.3568 0.7856 0.7901; H 0.6039 0.8638 0.7380; H 0.6004 0.9819 0.8107; H 0.4674 0.9314 0.7147; H 0.3932 0.1193 0.0063; H 0.3006 0.1266 0.8599; H 0.4578 0.1158 0.8830; H 0.2526 0.8557 0.9470; H 0.1783 0.9716 0.8963; H 0.2675 0.9618 0.0443; H 0.1708 0.3357 0.3897; H 0.0908 0.4518 0.3816; H 0.0551 0.3647 0.2607; H 0.8338 0.3496 0.2699; H 0.8645 0.4463 0.3808; H 0.8009 0.3289 0.4096; H 0.9293 0.2636 0.6236; H 0.9587 0.1402 0.6859; H 0.8458 0.1571 0.5518; H 0.2207 0.1744 0.5529; H 0.1777 0.1511 0.6863; H 0.1620 0.2743 0.6244; H 0.3211 0.9956 0.2081; H 0.4476 0.0739 0.4992; H 0.0412 0.2815 0.1058; H 0.8809 0.1966 0.8282; H 0.6123 0.8266 0.9404; H 0.3502 0.9545 0.8166; H 0.0172 0.3432 0.5084; H 0.0287 0.0803 0.5164"}, "gas": {"Zn(C14H28N3OS)2": {"search": "The learned potential OrbMol-v2 relaxed 40 shaken starts, with any groups turned, and no other isomer tried. DFT relaxed the shape that it has in the crystal's start, and the potential's lowest. They ended within 0.3 kJ/mol.", "ligand_atoms_at_bonding_distance": "Zn has 2 O and 2 S", "dipole_D": 3.37, "symmetry_within_0.3_Å": {"symmetry_number": 2, "is_chiral": true}, "lowest_modes_cm-1": "11 16 22 26 28 35 39 40 43 49 52 56", "structure_Å": "Zn 0.758 -0.725 0.155; S 2.636 0.066 1.163; S 0.237 -2.815 -0.574; O 0.622 0.609 -1.331; O -0.861 -0.380 1.282; N 1.853 2.273 -0.251; N -2.234 -1.907 0.173; N 1.880 2.045 -2.560; N -2.495 -1.457 2.434; N 2.148 2.599 1.998; N -2.075 -2.668 -1.984; C 1.452 1.588 -1.347; C -1.803 -1.252 1.275; C 2.144 1.756 0.926; C -1.476 -2.395 -0.789; C 4.146 2.684 -3.362; C 2.256 4.390 -3.286; C -0.141 1.643 -3.984; C 1.816 0.000 -4.001; C -4.931 -1.831 2.737; C -3.238 -3.552 3.548; C -0.799 -0.973 4.209; C -2.444 0.830 3.454; C 3.838 2.883 3.794; C 1.424 2.301 4.363; C 0.228 4.133 1.495; C 2.615 4.874 0.990; C -4.501 -3.070 -1.377; C -3.722 -0.790 -2.212; C -1.305 -2.415 -4.338; C -1.940 -4.699 -3.405; C 2.866 3.137 -2.653; C 1.371 1.456 -3.816; C -3.560 -2.473 2.510; C -2.193 -0.670 3.648; C 2.562 2.165 3.347; C 1.707 4.012 1.875; C -3.492 -2.304 -2.241; C -1.360 -3.315 -3.101; H 4.575 1.803 -2.861; H 4.891 3.494 -3.336; H 3.969 2.431 -4.420; H 1.962 4.219 -4.334; H 2.988 5.213 -3.277; H 1.366 4.712 -2.725; H -0.694 1.065 -3.232; H -0.446 1.306 -4.988; H -0.416 2.704 -3.880; H 2.909 -0.087 -3.909; H 1.526 -0.352 -5.004; H 1.352 -0.653 -3.249; H -4.990 -1.322 3.713; H -5.718 -2.601 2.717; H -5.148 -1.093 1.950; H -2.263 -4.015 3.335; H -4.009 -4.338 3.517; H -3.217 -3.151 4.574; H -0.671 -2.054 4.368; H -0.671 -0.466 5.179; H -0.013 -0.628 3.524; H -1.733 1.257 2.734; H -2.331 1.351 4.418; H -3.465 1.010 3.084; H 4.649 2.721 3.068; H 4.165 2.488 4.769; H 3.686 3.968 3.911; H 1.731 1.849 5.318; H 0.525 1.776 4.009; H 1.159 3.352 4.566; H 0.055 3.783 0.469; H -0.083 5.188 1.566; H -0.402 3.542 2.177; H 3.677 4.679 1.204; H 2.414 5.937 1.198; H 2.431 4.687 -0.074; H -4.242 -4.138 -1.320; H -5.501 -2.984 -1.831; H -4.545 -2.665 -0.360; H -3.599 -0.393 -1.196; H -4.745 -0.568 -2.556; H -3.015 -0.273 -2.877; H -2.295 -2.265 -4.799; H -0.656 -2.878 -5.098; H -0.885 -1.432 -4.082; H -1.917 -5.335 -2.508; H -1.343 -5.188 -4.190; H -2.980 -4.644 -3.766; H 3.124 3.366 -1.610; H 1.857 2.046 -4.610; H -3.560 -2.948 1.520; H -2.926 -1.023 4.391; H 2.788 1.095 3.245; H 1.809 4.406 2.898; H -3.661 -2.634 -3.278; H -0.330 -3.447 -2.741"}}}, "doubts": ["Some of these results are doubtful; see the notes after them."], "notes_on_the_results": {"doubts": ["Free Zn(C14H28N3OS)2 has 1 mode under 15 cm⁻¹ in size. Unless it's only a group's turning, such a mode swings too far in the harmonic model, and each may overstate the pressure two to four times."]}, "run_times": ["r²SCAN single point on a molecule, to choose its spin, in VASP (95 atoms): 116 s on 32 vCPUs (AMD EPYC).", "rev-vdW-DF2 relaxation of a crystal and its cell in VASP (190 atoms): 1,430 s on 16 vCPUs (AMD EPYC).", "rev-vdW-DF2 force constants of a crystal by finite differences in VASP, 8 runs (190 atoms): 4,784 to 6,118 s each on 16 vCPUs (AMD EPYC, Intel Xeon).", "phonons and free energies from the force constants, in Phonopy (190 atoms): 11 s on 4 vCPUs (AMD EPYC).", "single points on a crystal, up to r²SCAN+rVV10, in VASP (190 atoms): 968 s on 16 vCPUs (Intel Xeon).", "single points on a crystal, up to PBE0, in VASP (190 atoms): 11,688 s on 32 vCPUs (AMD EPYC).", "rev-vdW-DF2 single point on a molecule in its crystal's shape, in VASP (95 atoms): 264 s on 32 vCPUs (AMD EPYC).", "a search of a molecule's shapes, with the learned potential OrbMol-v2 (95 atoms): 498 s on 8 vCPUs (AMD EPYC).", "rev-vdW-DF2 relaxation of a molecule in VASP, 2 runs (95 atoms): 1,449 to 1,753 s each on 32 vCPUs (AMD EPYC).", "rev-vdW-DF2 force constants of a molecule by finite differences in VASP, 15 runs (95 atoms): 1,262 to 2,652 s each on 32 vCPUs (AMD EPYC, Intel Xeon).", "single points on a molecule, up to r²SCAN+rVV10, in VASP (95 atoms): 955 s on 32 vCPUs (AMD EPYC).", "single points on a molecule, up to PBE0, in VASP (95 atoms): 604 s on 32 vCPUs (AMD EPYC)."]}